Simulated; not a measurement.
{"step": "CCCCC* → CCC* + C2*", "face": "Mo(110)", "about": "Part of a survey of atoms and small clusters of C, B, Si and P, some with N or O, which a precursor or co-reactant might leave in the thermal atomic layer deposition of Mo on itself. The slab was cut from the crystal at rev-vdW-DF2's lattice (a = 3.149 Å), and is 6.7 Å thick, with its lowest 50% of atoms held. In rev-vdW-DF2's tests of this slab with Cl, CO and an adatom, a finer k-mesh than the energies' moved an energy of adsorption by up to 0.03 eV (1.5%), a wider cell (where the site was the same) by 0.02 eV (0.8%), and more held layers by 0.02 eV (0.9%), where the percentages are of those energies' mean size. ", "method": "Plane-wave PAW DFT in our DFT code. rev-vdW-DF2 made the structures and vibrations, from starts that learned potentials proposed, and r²SCAN+rVV10, optB88-vdW and RPBE are single points on those structures. optB88-vdW is close kin to rev-vdW-DF2, so their agreement shows little, and RPBE has no dispersion, so it binds large fragments too weakly. A star marks what is adsorbed. Each fragment is alone in its cell on a clean face, where a film that grows is crowded and rough. Energies are electronic, with no zero-point energy unless they say so. The slab is Mo64, with its lowest 32 atoms held, in a cell of 1.12 nm² by 22.5 Å, with a dipole correction. Its k-mesh is 2×2 shifted for structures and 3×3 for energies, which are extrapolated from a Gaussian smearing of 0.2 eV. Each energy had a search for lower electronic states. rev-vdW-DF2's also tested for a magnet, and the other methods have spin only where it found one. Wavenumbers are with the slab held still, so by the reduced mass the stretch of a bond to one of its atoms is too low, by up to about half where that atom is much the lighter. Reactants and products are each at their lowest found, and apart, from runs that aren't among those timed here. Atoms count as bonded within 1.22 times the sum of their covalent radii plus 0.1 Å, and hollows of different stacking aren't told apart.", "search": "The learned potential PET-MAD began 18 scans and 40 guesses with the bonds half made, and refined the lowest, which it also tried at 24 other places. Another learned potential climbed from 32 copies of the lowest tops. DFT tried 1 of the lowest paths, and a lower one may exist. Moves between sites and conformers are taken to be faster than the step. One calculator jumped between all these structures, which is the likely cause of any warning on its trajectory's energy.", "known_errors": ["Against 15 barriers of small molecules on Ru, Rh, Ir and NiAl, derived from measurements (three are those of functionals that match molecular beams, one of them RPBE), the mean absolute error was 0.41 eV (46% of the mean size) in rev-vdW-DF2, 0.50 (55%) in r²SCAN+rVV10, 0.35 (39%) in optB88-vdW and 0.16 (18%) in RPBE. On average rev-vdW-DF2 put the 7 from the gas 0.56 eV (77%) too low, the 5 splittings on the surface 0.29 eV (31%) too low and the 3 recombinations 0.28 eV (22%) too high. In rev-vdW-DF2, 29 differences between them of over 0.2 eV (0.87 on average) were 58% off, and 86% had the right sign. So rev-vdW-DF2 missed our pass mark (0.2 eV and 25%, with differences under 50% off and 85% right in sign). RPBE met it. Trends between faces are barely tested. No measured case had a halogen, a precursor or a large ligand, or was on Mo or a silicide.", "No measured case had B, Si, P, a bare cluster or a C–C scission, and the error in an energy of formation grows with each atom.", "A random 162 steps were searched again on PET-MAD alone, about three times as hard and from another seed. In rev-vdW-DF2 its top was over 0.1 eV lower (about 14% of a typical barrier) in 24, and that much higher in 11. Only 10 of the lower ones were converged saddles that lead to the products, and those were at most 0.5 eV lower.", "As a test of the program alone, VASP made r²SCAN+rVV10 single points on the same structures for 1099 steps of smaller fragments without spin. Its barriers differed from our DFT code's by a mean 0.004 eV (0.6% of their mean size), and by at most 0.03."], "outcome": "The top is a saddle that was converged on DFT's forces, with a negative curvature along its mode. DFT relaxations from its two sides gave the structures before and after it. Those could stop at 0.05 eV/Å, so either may be a shelf and no true minimum.", "top_above_the_reactants_eV": {"rev-vdW-DF2": 0.59, "r²SCAN+rVV10": 0.62, "optB88-vdW": 0.55, "RPBE": 0.59, "range": "0.07 eV, 12% of their mean size (0.07 eV without RPBE)"}, "reaction_energy_eV": {"rev-vdW-DF2": -0.85, "r²SCAN+rVV10": -0.92, "optB88-vdW": -0.93, "RPBE": -0.88, "range": "0.08 eV, 9% of their mean size (0.08 eV without RPBE)", "signs": "agree"}, "rates": {"about": "By transition-state theory, at kT/h over the highest in free energy of the top and the two sides, with no tunnelling, diffusion or count of equivalent paths. Where two fragments meet, a constant is per site, and is to be multiplied by both coverages. The adsorbate's atoms vibrate harmonically on a rigid slab, with imaginary modes and those under 50 cm⁻¹ raised to that, which understates the entropy of what is loosely bound.", "°C": [200, 300, 400], "forward": {"rev-vdW-DF2_zero_point_change_to_the_top_eV": -0.06, "rev-vdW-DF2_prefactor_over_the_top_at_300_°C_per_s": "1.2e+13", "log10_rate_constant_per_s": {"rev-vdW-DF2": [7.4, 8.5, 9.2], "r²SCAN+rVV10": [7.1, 8.2, 9.0], "optB88-vdW": [7.8, 8.8, 9.5], "RPBE": [7.4, 8.5, 9.2], "range": [0.7, 0.6, 0.5], "range_without_RPBE": [0.7, 0.6, 0.5]}}, "backward": {"rev-vdW-DF2_zero_point_change_to_the_top_eV": -0.04, "rev-vdW-DF2_prefactor_over_the_top_at_300_°C_per_s": "1.0e+13", "log10_rate_constant_per_s": {"rev-vdW-DF2": [-1.9, 0.7, 2.6], "r²SCAN+rVV10": [-3.0, -0.2, 1.8], "optB88-vdW": [-2.4, 0.3, 2.2], "RPBE": [-2.3, 0.5, 2.4], "range": [1.1, 0.9, 0.8], "range_without_RPBE": [1.1, 0.9, 0.8]}}}, "in_rev-vdW-DF2": {"apart": {"CCCCC*": "C to 3 Mo (×5)", "C2*": "C to 3 Mo (×2)", "CCC*": "C to 3 Mo (×3)"}, "along_the_path": {"before": {"eV_against_the_top_on_the_structures_mesh": -0.61, "parting_C2–C3_Å": 1.4, "bonded": "C to 3 Mo (×5)"}, "top": {"eV_against_the_top_on_the_structures_mesh": 0.0, "parting_C2–C3_Å": 1.95, "bonded": "C to 3 Mo (×5)"}, "after": {"eV_against_the_top_on_the_structures_mesh": -0.2, "parting_C2–C3_Å": 2.45, "bonded": "C to 3 Mo (×5)"}}, "at_the_top": {"bonds_to_the_slab_Å": {"C1–Mo(s)": [2.1, 2.18, 2.19], "C2–Mo(s)": [2.12, 2.24, 2.3], "C3–Mo(s)": [2.09, 2.2, 2.32], "C4–Mo(s)": [2.21, 2.31, 2.52], "C5–Mo(s)": [2.09, 2.18, 2.19]}, "own_bonds_Å": {"C1–C2": 1.36, "C3–C4": 1.39, "C4–C5": 1.4}, "bader_charge_e": -2.92, "bader_charges_e": {"C1": -0.71, "C2": -0.55, "C3": -0.54, "C4": -0.42, "C5": -0.7}, "work_function_eV": {"clean": 4.84, "with_it": 5.08}, "d_band_centre_of_the_bonded_atoms_when_clean_eV": -0.21, "largest_move_of_a_slab_atom_Å": 0.25, "wavenumbers_cm-1": "311i 259 334 339 393 406 421 454 488 504 526 544 1025 1280 1335", "structure_Å": "C1 0.00 0.00 1.42; C2 1.10 -0.80 1.49; C3 0.76 -2.71 1.46; C4 1.72 -3.71 1.59; C5 1.79 -5.09 1.39; Mo(s) -0.56 -1.71 0.19; Mo(s) -1.37 0.93 0.14; Mo(s) 1.44 0.86 0.03; Mo(s) 2.42 -1.77 0.15; Mo(s) 0.35 -4.27 -0.04; Mo(s) 3.34 -4.32 0.06; Mo(s) 1.48 -6.76 0.17"}}, "run_times": ["a search for a fragment's poses with the learned potential PET-MAD (69 atoms): 368 s on 16 vCPUs (Intel Xeon).", "a search for a step's saddles with the learned potential PET-MAD (69 atoms): 375 s on 16 vCPUs (AMD EPYC).", "rev-vdW-DF2 search for a saddle and its ends in our DFT code, with the learned potential PET-MAD choosing the steps (69 atoms): 251 s on 16 vCPUs (AMD EPYC).", "rev-vdW-DF2 relaxation of a slab in our DFT code (64 atoms): 29 s on 16 vCPUs (AMD EPYC).", "rev-vdW-DF2 single point on a slab in our DFT code, with a search for lower electronic states, 3 runs (64 to 69 atoms): 19 to 467 s each on 16 vCPUs (AMD EPYC, Intel Xeon).", "r²SCAN+rVV10 single point on a slab in our DFT code, with a search for lower electronic states, 2 runs (64 to 69 atoms): 123 to 250 s each on 16 vCPUs (AMD EPYC, Intel Xeon).", "optB88-vdW single point on a slab in our DFT code, with a search for lower electronic states, 2 runs (64 to 69 atoms): 37 to 45 s each on 16 vCPUs (AMD EPYC).", "RPBE single point on a slab in our DFT code, with a search for lower electronic states, 2 runs (64 to 69 atoms): 32 to 34 s each on 16 vCPUs (AMD EPYC).", "searches for saddles and their ends with a learned potential, and not DFT (69 atoms): 14 s on one shared H100.", "rev-vdW-DF2 force constants of an adsorbate by finite differences in our DFT code (69 atoms): 770 s on 16 vCPUs (Intel Xeon)."]}